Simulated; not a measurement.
{"subject": "Diffusion of Ni along the Σ17 (410)[001] symmetric tilt boundary of Cu (fcc)", "series": ["Solutes and the host's own atoms diffusing along the Σ17 (410)[001] symmetric tilt boundary of Cu (fcc), in which the moving element changes", "Diffusion of Ni along grain boundaries of Cu (fcc), in which the boundary changes", "Diffusion of Ni along the Σ17 (410)[001] symmetric tilt boundary of metals, in which the host changes"], "method": "Plane-wave PAW r²SCAN, at a cutoff of 480 eV, with no spin–orbit coupling, zero-point energy, tunnelling or entropy. The periodic cell has 162 sites and one defect, 9.1 Å from its images. Its size is fixed, as are the atoms at its second boundary, 12.0 Å away. The perfect crystal's cell has 108 sites, and meshes that are about as dense. A learned potential proposed the defect's forms and the hops between them, some of several atoms at once, within about 4.5 Å of the boundary. An optimiser of ours then relaxed on r²SCAN's forces the forms that might be lowest, and the forms and saddles of the lowest routes, aiming at 0.03 eV/Å, on 4 k-points and with a Gaussian smearing of 0.25 eV. It passed by those of the host's hops that the potential, corrected by the case's DFT results, put about 0.3 eV or more under their route's top. Hops in which atoms pass from site to site in a ring round the cell were left out. Each relaxed hop was traced from end to end, in steps that move no atom by more than about 1 Å, so a short one may have no points but its ends and its top. No frequencies were calculated. Each energy is a single point on 32 k-points, with a search for lower electronic states, extrapolated from a smearing of 0.15 eV. There the program solves a few k-points and interpolates to the rest, and the search's trials take a coarser mesh. The other methods are such single points on r²SCAN's deciding structures, on 32 k-points, scaled to their own volume of Cu: PBEsol (360 eV, lengths × 0.9964) and RPBE (360 eV, lengths × 1.0269). Lengths, charges and moments are r²SCAN's. A route is a chain of hops that carries Ni on without end, at least partly along the named direction, and its migration barrier is its highest point over that defect's lowest form. A guest and its vacancy or extra atom travel together, within about half the cell's width, so routes on which they part are left out. Each activation energy counts from the lowest state in its own cell, so where the boundary binds the mover it can have a higher one than the crystal and still carry more. An activation energy adds the cost of forming that defect from the lowest state of Ni in the same cell, with the host's atoms taken from or given to the perfect crystal.", "known_errors": "In random cases without a gap, a second search, twice as hard and on another potential, changed the easiest direction's value by 0.03 eV on average (2% of the mean value), and by over 0.1 eV in 4 of 32, and the other direction's by 0.02 eV on average (1% of the mean value), and by over 0.1 eV in 3 of 32. In tests, mostly of metals' grain boundaries, a new search in a cell of about twice the area changed the easiest direction's value by 0.15 eV on average (8% of the mean value), and by over 0.1 eV in 7 of 12, and the other direction's by 0.13 eV on average (6% of the mean value), and by over 0.1 eV in 3 of 11. One ordered boundary or interface at 0 K isn't a real one, which is more disordered and has many routes.", "lab_check": "This sort missed its lab check, of activation energies in metals. Differences between guests in one metal were off by 0.41 eV, or 148% of their measured size. Differences between metals' self-diffusion were off by 0.50 eV, or 54% of their measured size. Most guests' measurements are of the triple product, which includes segregation, and were compared with the route's top over the guest in the perfect crystal. The median of three of our higher-energy boundaries stood for a polycrystal. Each was taken in its easiest direction, though a real polycrystal needs the harder ones too.", "clean_boundary": {"method": "r²SCAN", "crystal": "fcc", "sigma": 17, "disorientation_deg": 28.07, "energy_J_m2": 0.984, "excess_volume_A": 0.25, "work_of_separation_J_m2": 2.79, "roomiest_hole_radius_A": 2.03, "roomiest_hole_radius_in_the_bulk_A": 1.79, "repeat_in_coincidence_cells": 1, "found_by": "A search of 1,750 trials on interatomic potentials, ranked by the learned PET-MAD, varied the grains' slide, the boundary's number of atoms and its repeat, at the crystal's composition. r²SCAN relaxed the lowest candidates, and this is the lowest of those that ended soundly, or the simplest that ties with it."}, "doubts": ["Some of these results are doubtful; see the notes after them."], "in_the_perfect_crystal": [{"defect": "Ni on a site", "searched": {"PET-MAD": {"starts": 5, "forms": 1}, "r²SCAN": {"forms": 1}}, "forms": [{"form": "A", "Ni": {"neighbours_A": {"Cu": [2.51, 2.51, 2.51, 2.51, 2.52, 2.52, 2.52, 2.52, 2.52, 2.52, 2.52, 2.52]}, "next_atom_beyond_those_A": 3.57, "Voronoi_volume_A3": 11.3, "from_the_nearest_Cu_site_A": 0.0, "Bader_charge_e": -0.08, "moment_muB": -0.0}, "over_the_lowest_form_eV": {"r²SCAN": 0.0}}], "lowest_form_over_the_lowest_state_of_Ni_here_eV": {"r²SCAN": 0.0, "PBEsol": 0.0, "RPBE": 0.0}}, {"defect": "Ni in place of Cu, with one Cu vacancy", "searched": {"PET-MAD": {"starts": 20, "forms": 6, "paths": 10}, "r²SCAN": {"forms": 6, "paths": 2}}, "forms": [{"form": "A", "Ni": {"neighbours_A": {"Cu": [2.51, 2.51, 2.51, 2.51, 2.51, 2.51, 2.51, 2.51, 2.52, 2.52, 2.52, 2.52]}, "next_atom_beyond_those_A": 3.57, "Voronoi_volume_A3": 11.2, "from_the_nearest_Cu_site_A": 0.01, "Bader_charge_e": -0.09, "moment_muB": 0.0}, "emptiest_Cu_site_before_it_was_emptied": {"neighbours_A": {"Cu": [2.53, 2.53, 2.53, 2.53, 2.53, 2.53, 2.53, 2.53, 2.53, 2.53, 2.53, 2.53]}, "next_atom_beyond_those_A": 3.58, "Voronoi_volume_A3": 11.4}, "nearest_atom_to_that_site_now_A": 2.49, "Ni_to_that_A": 3.57, "over_the_lowest_form_eV": {"r²SCAN": 0.0}}, {"form": "B", "Ni": {"neighbours_A": {"Cu": [2.51, 2.51, 2.51, 2.51, 2.51, 2.51, 2.52, 2.52, 2.52, 2.52, 2.52, 2.54]}, "next_atom_beyond_those_A": 3.57, "Voronoi_volume_A3": 11.3, "from_the_nearest_Cu_site_A": 0.0, "Bader_charge_e": -0.08, "moment_muB": 0.0}, "emptiest_Cu_site_before_it_was_emptied": {"neighbours_A": {"Cu": [2.53, 2.53, 2.53, 2.53, 2.53, 2.53, 2.53, 2.53, 2.53, 2.53, 2.53, 2.53]}, "next_atom_beyond_those_A": 3.58, "Voronoi_volume_A3": 11.4}, "nearest_atom_to_that_site_now_A": 2.49, "Ni_to_that_A": 5.06, "over_the_lowest_form_eV": {"r²SCAN": 0.04}}, {"form": "C", "Ni": {"neighbours_A": {"Cu": [2.49, 2.49, 2.49, 2.49, 2.51, 2.51, 2.51, 2.51, 2.51, 2.51, 2.51]}, "next_atom_beyond_those_A": 3.56, "Voronoi_volume_A3": 11.9, "from_the_nearest_Cu_site_A": 0.0, "Bader_charge_e": -0.08, "moment_muB": -0.0}, "emptiest_Cu_site_before_it_was_emptied": {"neighbours_A": {"Cu": [2.53, 2.53, 2.53, 2.53, 2.53, 2.53, 2.53, 2.53, 2.53, 2.53, 2.53, 2.53]}, "next_atom_beyond_those_A": 3.58, "Voronoi_volume_A3": 11.4}, "nearest_atom_to_that_site_now_A": 2.48, "Ni_to_that_A": 2.53, "over_the_lowest_form_eV": {"r²SCAN": 0.09}}], "lowest_form_over_the_lowest_state_of_Ni_here_eV": {"r²SCAN": 1.14, "PBEsol": 1.24, "RPBE": 0.99}, "main_hops": [{"hop": 1, "between_forms": ["C", "C"], "atoms_that_move_A": [["Ni", 2.52]], "Ni_at_the_top": {"neighbours_A": {"Cu": [2.33, 2.33, 2.33, 2.33, 2.69, 2.7, 2.7, 2.7]}, "next_atom_beyond_those_A": 3.3, "Voronoi_volume_A3": 14.2, "Bader_charge_e": 0.02, "moment_muB": -0.0}, "top_over_its_two_ends_eV": {"r²SCAN": [1.05, 1.05]}, "top_over_the_lowest_form_eV": {"r²SCAN": 1.14}}], "lowest_route_in_any_direction": {"hops_in_a_repeat": 5, "repeat_A": 2.53, "highest_hop": 1, "migration_barrier_eV": {"r²SCAN": 1.14, "PBEsol": 1.14, "RPBE": 0.99}}}, {"defect": "Ni as an interstitial, or on a site beside an interstitial Cu atom", "not_calculated": "The learned potential put this defect's forms, and any routes that it found, over 1 eV above another's."}], "at_the_boundary": [{"defect": "Ni on a site", "searched": {"PET-MAD": {"starts": 28, "forms": 12}, "r²SCAN": {"forms": 10}}, "forms": [{"form": "A", "Ni": {"height_A": 3.62, "neighbours_A": {"Cu": [2.47, 2.49, 2.49, 2.49, 2.52, 2.52, 2.52, 2.52, 2.53, 2.54, 2.54, 2.54]}, "next_atom_beyond_those_A": 3.51, "Voronoi_volume_A3": 11.2, "from_the_nearest_Cu_site_A": 0.01, "Bader_charge_e": -0.08, "moment_muB": -0.0}, "over_the_lowest_form_eV": {"r²SCAN": 0.0}}, {"form": "B", "Ni": {"height_A": 4.44, "neighbours_A": {"Cu": [2.48, 2.49, 2.5, 2.5, 2.51, 2.52, 2.52, 2.52, 2.52, 2.54, 2.54, 2.58]}, "next_atom_beyond_those_A": 3.39, "Voronoi_volume_A3": 11.3, "from_the_nearest_Cu_site_A": 0.01, "Bader_charge_e": -0.08, "moment_muB": -0.0}, "over_the_lowest_form_eV": {"r²SCAN": 0.02}}, {"form": "C", "Ni": {"height_A": 1.54, "neighbours_A": {"Cu": [2.37, 2.37, 2.45, 2.47, 2.47, 2.51, 2.53, 2.54, 2.57, 2.57, 2.63]}, "next_atom_beyond_those_A": 3.06, "Voronoi_volume_A3": 11.6, "from_the_nearest_Cu_site_A": 0.02, "Bader_charge_e": -0.06, "moment_muB": -0.0}, "over_the_lowest_form_eV": {"r²SCAN": 0.04}}], "lowest_form_over_the_lowest_state_of_Ni_here_eV": {"r²SCAN": 0.0, "PBEsol": 0.0, "RPBE": 0.0}}, {"defect": "Ni in place of Cu, with one Cu vacancy", "searched": {"PET-MAD": {"starts": 256, "forms": 234, "paths": 409}, "r²SCAN": {"forms": 30, "paths": 17, "further_tops_looked_at": 7}}, "forms": [{"form": "A", "Ni": {"height_A": 3.17, "neighbours_A": {"Cu": [2.44, 2.48, 2.48, 2.48, 2.49, 2.5, 2.5, 2.5, 2.53, 2.55, 2.56, 2.63]}, "next_atom_beyond_those_A": 3.53, "Voronoi_volume_A3": 11.2, "from_the_nearest_Cu_site_A": 0.03, "Bader_charge_e": -0.09, "moment_muB": -0.0}, "emptiest_Cu_site_before_it_was_emptied": {"height_A": 0.0, "neighbours_A": {"Cu": [2.37, 2.37, 2.38, 2.38, 2.38, 2.38, 2.43, 2.43, 2.54, 2.54]}, "next_atom_beyond_those_A": 3.29, "Voronoi_volume_A3": 10.8}, "nearest_atom_to_that_site_now_A": 2.17, "Ni_to_that_A": 3.26, "over_the_lowest_form_eV": {"r²SCAN": 0.0}}, {"form": "B", "Ni": {"height_A": 3.55, "neighbours_A": {"Cu": [2.47, 2.48, 2.48, 2.52, 2.52, 2.52, 2.53, 2.53, 2.53, 2.55, 2.55, 2.58]}, "next_atom_beyond_those_A": 3.52, "Voronoi_volume_A3": 11.3, "from_the_nearest_Cu_site_A": 0.06, "Bader_charge_e": -0.08, "moment_muB": -0.0}, "emptiest_Cu_site_before_it_was_emptied": {"height_A": 0.0, "neighbours_A": {"Cu": [2.37, 2.37, 2.38, 2.38, 2.38, 2.38, 2.43, 2.43, 2.54, 2.54]}, "next_atom_beyond_those_A": 3.29, "Voronoi_volume_A3": 10.8}, "nearest_atom_to_that_site_now_A": 2.17, "Ni_to_that_A": 4.09, "over_the_lowest_form_eV": {"r²SCAN": 0.01}}, {"form": "C", "Ni": {"height_A": 3.97, "neighbours_A": {"Cu": [2.47, 2.47, 2.48, 2.52, 2.52, 2.53, 2.53, 2.53, 2.53, 2.54, 2.54, 2.57]}, "next_atom_beyond_those_A": 3.53, "Voronoi_volume_A3": 11.3, "from_the_nearest_Cu_site_A": 0.05, "Bader_charge_e": -0.08, "moment_muB": -0.0}, "emptiest_Cu_site_before_it_was_emptied": {"height_A": 0.0, "neighbours_A": {"Cu": [2.37, 2.37, 2.38, 2.38, 2.38, 2.38, 2.43, 2.43, 2.54, 2.54]}, "next_atom_beyond_those_A": 3.29, "Voronoi_volume_A3": 10.8}, "nearest_atom_to_that_site_now_A": 2.17, "Ni_to_that_A": 4.8, "over_the_lowest_form_eV": {"r²SCAN": 0.03}}, {"form": "D", "Ni": {"height_A": 1.43, "neighbours_A": {"Cu": [2.36, 2.42, 2.46, 2.48, 2.49, 2.54, 2.55, 2.56, 2.57, 2.62, 2.73]}, "next_atom_beyond_those_A": 3.4, "Voronoi_volume_A3": 12.1, "from_the_nearest_Cu_site_A": 0.12, "Bader_charge_e": -0.06, "moment_muB": -0.0}, "emptiest_Cu_site_before_it_was_emptied": {"height_A": 0.0, "neighbours_A": {"Cu": [2.37, 2.37, 2.38, 2.38, 2.38, 2.38, 2.43, 2.43, 2.54, 2.54]}, "next_atom_beyond_those_A": 3.29, "Voronoi_volume_A3": 10.8}, "nearest_atom_to_that_site_now_A": 2.12, "Ni_to_that_A": 2.27, "over_the_lowest_form_eV": {"r²SCAN": 0.13}}, {"form": "E", "Ni": {"height_A": 1.82, "neighbours_A": {"Cu": [2.37, 2.42, 2.45, 2.46, 2.52, 2.55, 2.57, 2.57, 2.58, 2.59, 2.63, 2.7]}, "next_atom_beyond_those_A": 3.42, "Voronoi_volume_A3": 11.4, "from_the_nearest_Cu_site_A": 0.07, "Bader_charge_e": -0.08, "moment_muB": -0.0}, "emptiest_Cu_site_before_it_was_emptied": {"height_A": 1.15, "neighbours_A": {"Cu": [2.31, 2.37, 2.43, 2.43, 2.43, 2.48, 2.55, 2.55, 2.65, 2.65]}, "next_atom_beyond_those_A": 3.39, "Voronoi_volume_A3": 11.9}, "nearest_atom_to_that_site_now_A": 1.95, "Ni_to_that_A": 4.14, "over_the_lowest_form_eV": {"r²SCAN": 0.23}}, {"form": "F", "Ni": {"height_A": 0.11, "neighbours_A": {"Cu": [2.3, 2.32, 2.33, 2.38, 2.39, 2.4, 2.43, 2.46, 2.5, 2.89]}, "next_atom_beyond_those_A": 3.34, "Voronoi_volume_A3": 11.0, "from_the_nearest_Cu_site_A": 0.12, "Bader_charge_e": -0.17, "moment_muB": -0.0}, "emptiest_Cu_site_before_it_was_emptied": {"height_A": 1.15, "neighbours_A": {"Cu": [2.31, 2.37, 2.43, 2.43, 2.43, 2.48, 2.55, 2.55, 2.65, 2.65]}, "next_atom_beyond_those_A": 3.39, "Voronoi_volume_A3": 11.9}, "nearest_atom_to_that_site_now_A": 1.5, "Ni_to_that_A": 2.38, "host_atoms_well_off_their_sites": 2, "over_the_lowest_form_eV": {"r²SCAN": 0.49}}, {"form": "G", "Ni": {"height_A": 0.16, "neighbours_A": {"Cu": [2.33, 2.34, 2.37, 2.42, 2.45, 2.47, 2.47, 2.5, 2.69, 2.78, 3.03]}, "next_atom_beyond_those_A": 3.47, "Voronoi_volume_A3": 12.0, "from_the_nearest_Cu_site_A": 0.34, "Bader_charge_e": -0.11, "moment_muB": -0.0}, "emptiest_Cu_site_before_it_was_emptied": {"height_A": 1.53, "neighbours_A": {"Cu": [2.38, 2.38, 2.48, 2.48, 2.48, 2.52, 2.55, 2.55, 2.59, 2.59, 2.65]}, "next_atom_beyond_those_A": 3.06, "Voronoi_volume_A3": 11.8}, "nearest_atom_to_that_site_now_A": 1.8, "Ni_to_that_A": 2.05, "over_the_lowest_form_eV": {"r²SCAN": 0.51}}, {"form": "H", "Ni": {"height_A": 2.19, "neighbours_A": {"Cu": [2.38, 2.43, 2.48, 2.49, 2.5, 2.5, 2.55, 2.61, 2.61, 2.88, 2.91]}, "next_atom_beyond_those_A": 3.35, "Voronoi_volume_A3": 13.0, "from_the_nearest_Cu_site_A": 0.09, "Bader_charge_e": -0.06, "moment_muB": -0.0}, "emptiest_Cu_site_before_it_was_emptied": {"height_A": 1.85, "neighbours_A": {"Cu": [2.37, 2.43, 2.43, 2.49, 2.56, 2.56, 2.59, 2.59, 2.59, 2.59, 2.62, 2.85]}, "next_atom_beyond_those_A": 3.44, "Voronoi_volume_A3": 11.7}, "nearest_atom_to_that_site_now_A": 2.05, "Ni_to_that_A": 2.34, "over_the_lowest_form_eV": {"r²SCAN": 0.7}}], "lowest_form_over_the_lowest_state_of_Ni_here_eV": {"r²SCAN": 0.42, "PBEsol": 0.45, "RPBE": 0.35}, "main_hops": [{"hop": 1, "between_forms": ["F", "one that isn't listed"], "atoms_that_move_A": [["Cu", 1.39]], "Cu_at_the_top": {"height_A": 1.16, "neighbours_A": {"Ni": [2.31], "Cu": [2.36, 2.37, 2.47, 2.5, 2.67, 2.68, 2.84, 2.9, 2.92]}, "next_atom_beyond_those_A": 2.96, "Voronoi_volume_A3": 13.0, "Bader_charge_e": 0.06, "moment_muB": 0.0}, "top_over_the_lowest_form_eV": {"r²SCAN": 0.6}}, {"hop": 2, "between_forms": ["D", "G"], "atoms_that_move_A": [["Ni", 1.93]], "Ni_at_the_top": {"height_A": 0.51, "neighbours_A": {"Cu": [2.34, 2.34, 2.36, 2.47, 2.52, 2.55, 2.55, 2.68, 2.83, 2.98]}, "next_atom_beyond_those_A": 3.28, "Voronoi_volume_A3": 13.4, "Bader_charge_e": -0.02, "moment_muB": 0.0}, "top_over_its_two_ends_eV": {"r²SCAN": [0.49, 0.11]}, "top_over_the_lowest_form_eV": {"r²SCAN": 0.62}}, {"hop": 3, "between_forms": ["F", "G"], "atoms_that_move_A": [["Cu", 1.75], ["Cu", 0.97]], "Cu_at_the_top": {"height_A": 0.97, "neighbours_A": {"Cu": [2.29, 2.32, 2.46, 2.51, 2.52, 2.55, 2.58], "Ni": [2.32]}, "next_atom_beyond_those_A": 3.02, "Voronoi_volume_A3": 12.6, "Bader_charge_e": -0.01, "moment_muB": 0.0}, "top_over_its_two_ends_eV": {"r²SCAN": [0.19, 0.17]}, "top_over_the_lowest_form_eV": {"r²SCAN": 0.68}}, {"hop": 4, "between_forms": ["one that isn't listed", "one that isn't listed"], "atoms_that_move_A": [["Cu", 2.35], ["Ni", 2.27], ["Cu", 2.13]], "Ni_at_the_top": {"height_A": 0.48, "neighbours_A": {"Cu": [2.32, 2.35, 2.4, 2.42, 2.43, 2.62, 2.63, 2.66, 2.76]}, "next_atom_beyond_those_A": 2.99, "Voronoi_volume_A3": 12.7, "Bader_charge_e": -0.07, "moment_muB": -0.0}, "top_over_the_lowest_form_eV": {"r²SCAN": 0.88}}, {"hop": 5, "between_forms": ["one that isn't listed", "one that isn't listed"], "atoms_that_move_A": [["Cu", 2.24], ["Ni", 2.18]], "Ni_at_the_top": {"height_A": 1.21, "neighbours_A": {"Cu": [2.32, 2.36, 2.37, 2.58, 2.59, 2.6, 2.64, 2.71, 2.8, 2.8]}, "next_atom_beyond_those_A": 3.08, "Voronoi_volume_A3": 13.1, "Bader_charge_e": -0.06, "moment_muB": -0.0}, "top_over_the_lowest_form_eV": {"r²SCAN": 0.89}}, {"hop": 6, "between_forms": ["H", "E"], "atoms_that_move_A": [["Ni", 2.28], ["Cu", 2.11]], "Ni_at_the_top": {"height_A": 1.91, "neighbours_A": {"Cu": [2.36, 2.38, 2.46, 2.5, 2.56, 2.57, 2.61, 2.62, 2.64]}, "next_atom_beyond_those_A": 3.0, "Voronoi_volume_A3": 13.2, "Bader_charge_e": -0.04, "moment_muB": -0.0}, "top_over_its_two_ends_eV": {"r²SCAN": [0.23, 0.7]}, "top_over_the_lowest_form_eV": {"r²SCAN": 0.93}}], "lowest_route_along_[001]": {"hops_in_a_repeat": 8, "repeat_A": {"[001]": 3.58, "[1-40]": 0.0}, "highest_hop": 3, "migration_barrier_eV": {"r²SCAN": 0.68, "PBEsol": 0.68, "RPBE": 0.57}}, "lowest_route_along_[1-40]": {"hops_in_a_repeat": 20, "repeat_A": {"[001]": 1.79, "[1-40]": 7.37}, "highest_hop": 6, "migration_barrier_eV": {"r²SCAN": 0.93, "PBEsol": 0.95, "RPBE": 0.82}}}, {"defect": "Ni as an interstitial, or on a site beside an interstitial Cu atom", "searched": {"PET-MAD": {"starts": 168, "forms": 75, "paths": 765}, "r²SCAN": {"forms": 24, "paths": 10, "further_tops_looked_at": 7}}, "forms": [{"form": "A", "Ni": {"height_A": 1.67, "neighbours_A": {"Cu": [2.33, 2.38, 2.42, 2.42, 2.43, 2.44, 2.48, 2.48, 2.48, 2.61, 2.77, 2.79]}, "next_atom_beyond_those_A": 3.35, "Voronoi_volume_A3": 10.8, "from_the_nearest_Cu_site_A": 0.16, "Bader_charge_e": -0.09, "moment_muB": -0.0}, "Cu_atom_farthest_off_a_site": {"height_A": 0.03, "neighbours_A": {"Cu": [2.3, 2.33, 2.35, 2.35, 2.35, 2.35, 2.51, 2.51, 2.67, 2.76], "Ni": [2.33]}, "next_atom_beyond_those_A": 3.61, "Voronoi_volume_A3": 10.3, "from_the_nearest_Cu_site_A": 1.83}, "Ni_to_that_A": 2.33, "host_atoms_well_off_their_sites": 1, "over_the_lowest_form_eV": {"r²SCAN": 0.0}}, {"form": "B", "Ni": {"height_A": 0.03, "neighbours_A": {"Cu": [2.29, 2.32, 2.33, 2.34, 2.34, 2.35, 2.35, 2.49, 2.49, 2.67, 2.75]}, "next_atom_beyond_those_A": 3.61, "Voronoi_volume_A3": 10.2, "from_the_nearest_Cu_site_A": 1.85, "Bader_charge_e": -0.19, "moment_muB": 0.0}, "over_the_lowest_form_eV": {"r²SCAN": 0.05}}, {"form": "C", "Ni": {"height_A": 1.23, "neighbours_A": {"Cu": [2.32, 2.34, 2.35, 2.36, 2.41, 2.44, 2.45, 2.45, 2.54, 2.76]}, "next_atom_beyond_those_A": 3.14, "Voronoi_volume_A3": 11.2, "from_the_nearest_Cu_site_A": 0.19, "Bader_charge_e": -0.13, "moment_muB": -0.0}, "Cu_atom_farthest_off_a_site": {"height_A": 0.04, "neighbours_A": {"Cu": [2.3, 2.33, 2.35, 2.35, 2.36, 2.37, 2.51, 2.52, 2.67, 2.75], "Ni": [2.32]}, "next_atom_beyond_those_A": 3.65, "Voronoi_volume_A3": 10.3, "from_the_nearest_Cu_site_A": 1.83}, "Ni_to_that_A": 2.32, "host_atoms_well_off_their_sites": 1, "over_the_lowest_form_eV": {"r²SCAN": 0.09}}, {"form": "D", "Ni": {"height_A": 2.0, "neighbours_A": {"Cu": [2.34, 2.37, 2.45, 2.48, 2.48, 2.49, 2.51, 2.51, 2.58, 2.58, 2.68, 2.68]}, "next_atom_beyond_those_A": 3.48, "Voronoi_volume_A3": 11.1, "from_the_nearest_Cu_site_A": 0.21, "Bader_charge_e": -0.09, "moment_muB": 0.0}, "Cu_atom_farthest_off_a_site": {"height_A": 1.1, "neighbours_A": {"Cu": [2.18, 2.32, 2.33, 2.33, 2.47, 2.47, 2.61, 2.62], "Ni": [2.34]}, "next_atom_beyond_those_A": 3.05, "Voronoi_volume_A3": 11.2, "from_the_nearest_Cu_site_A": 1.11}, "Ni_to_that_A": 2.34, "host_atoms_well_off_their_sites": 2, "over_the_lowest_form_eV": {"r²SCAN": 0.51}}], "lowest_form_over_the_lowest_state_of_Ni_here_eV": {"r²SCAN": 0.25, "PBEsol": 0.25, "RPBE": 0.22}, "main_hops": [{"hop": 1, "between_forms": ["C", "C"], "atoms_that_move_A": [["Cu", 1.99], ["Cu", 1.99]], "Cu_at_the_top": {"height_A": 0.55, "neighbours_A": {"Ni": [2.31], "Cu": [2.32, 2.36, 2.37, 2.43, 2.44, 2.61, 2.63, 2.67, 2.74]}, "next_atom_beyond_those_A": 3.06, "Voronoi_volume_A3": 11.7, "Bader_charge_e": -0.02, "moment_muB": 0.0}, "top_over_its_two_ends_eV": {"r²SCAN": [0.12, 0.12]}, "top_over_the_lowest_form_eV": {"r²SCAN": 0.21}}, {"hop": 2, "between_forms": ["B", "C"], "atoms_that_move_A": [["Ni", 2.04], ["Cu", 1.98]], "Ni_at_the_top": {"height_A": 0.78, "neighbours_A": {"Cu": [2.3, 2.31, 2.34, 2.35, 2.41, 2.43, 2.48, 2.53]}, "next_atom_beyond_those_A": 2.95, "Voronoi_volume_A3": 11.8, "Bader_charge_e": -0.09, "moment_muB": -0.0}, "top_over_its_two_ends_eV": {"r²SCAN": [0.25, 0.22]}, "top_over_the_lowest_form_eV": {"r²SCAN": 0.3}}, {"hop": 3, "between_forms": ["one that isn't listed", "one that isn't listed"], "atoms_that_move_A": [["Cu", 2.41], ["Ni", 2.23], ["Cu", 2.12], ["Cu", 1.25]], "Ni_at_the_top": {"height_A": 1.26, "neighbours_A": {"Cu": [2.24, 2.28, 2.31, 2.31, 2.45, 2.46, 2.47, 2.53, 2.72, 2.76]}, "next_atom_beyond_those_A": 3.0, "Voronoi_volume_A3": 11.1, "Bader_charge_e": -0.15, "moment_muB": -0.0}, "top_over_the_lowest_form_eV": {"r²SCAN": 1.22}}, {"hop": 4, "between_forms": ["one that isn't listed", "B"], "atoms_that_move_A": [["Cu", 2.39], ["Cu", 2.23], ["Ni", 2.15], ["Cu", 1.06]], "Ni_at_the_top": {"height_A": 0.79, "neighbours_A": {"Cu": [2.31, 2.36, 2.41, 2.42, 2.44, 2.47, 2.54, 2.6, 2.67, 2.7, 2.88]}, "next_atom_beyond_those_A": 3.03, "Voronoi_volume_A3": 11.7, "Bader_charge_e": -0.06, "moment_muB": -0.0}, "top_over_the_lowest_form_eV": {"r²SCAN": 1.22}}, {"hop": 5, "between_forms": ["one that isn't listed", "one that isn't listed"], "atoms_that_move_A": [["Cu", 2.46], ["Cu", 2.26], ["Cu", 2.2], ["Cu", 1.12]], "Cu_at_the_top": {"height_A": 1.89, "neighbours_A": {"Cu": [2.26, 2.28, 2.33, 2.35, 2.47, 2.49, 2.53, 2.71, 2.83]}, "next_atom_beyond_those_A": 2.93, "Voronoi_volume_A3": 11.9, "Bader_charge_e": -0.01, "moment_muB": -0.0}, "top_over_the_lowest_form_eV": {"r²SCAN": 1.23}}, {"hop": 6, "between_forms": ["A", "D"], "atoms_that_move_A": [["Ni", 2.44], ["Cu", 2.22], ["Cu", 2.19], ["Cu", 1.11]], "Ni_at_the_top": {"height_A": 1.92, "neighbours_A": {"Cu": [2.24, 2.27, 2.3, 2.34, 2.45, 2.48, 2.5, 2.69, 2.78, 2.9]}, "next_atom_beyond_those_A": 3.2, "Voronoi_volume_A3": 11.6, "Bader_charge_e": -0.1, "moment_muB": 0.0}, "top_over_its_two_ends_eV": {"r²SCAN": [1.27, 0.77]}, "top_over_the_lowest_form_eV": {"r²SCAN": 1.27}}], "lowest_route_along_[001]": {"hops_in_a_repeat": 3, "repeat_A": {"[001]": 3.58, "[1-40]": 0.0}, "highest_hop": 2, "migration_barrier_eV": {"r²SCAN": 0.3, "PBEsol": 0.3, "RPBE": 0.26}}, "lowest_route_along_[1-40]": {"highest_hop": 6, "migration_barrier_eV": {"r²SCAN": 1.27, "PBEsol": 1.33, "RPBE": 1.1}}}], "result": {"in the perfect crystal": {"carried_in_r²SCAN_by": "Ni in place of Cu, with one Cu vacancy", "activation_energy_eV": {"r²SCAN": 2.28, "PBEsol": 2.38, "RPBE": 1.98}}, "along [001]": {"carried_in_r²SCAN_by": "Ni as an interstitial, or on a site beside an interstitial Cu atom", "activation_energy_eV": {"r²SCAN": 0.55, "PBEsol": 0.56, "RPBE": 0.49}}, "along [1-40]": {"carried_in_r²SCAN_by": "Ni in place of Cu, with one Cu vacancy", "activation_energy_eV": {"r²SCAN": 1.35, "PBEsol": 1.4, "RPBE": 1.17}}, "segregation_energy_eV_negative_if_bound": {"r²SCAN": 0.0, "PBEsol": 0.0, "RPBE": 0.0}, "easiest_top_over_the_lowest_state_in_the_perfect_crystal_eV": {"r²SCAN": 0.55, "PBEsol": 0.56, "RPBE": 0.49}, "easiest_direction_less_the_perfect_crystal_eV": {"r²SCAN": -1.73, "PBEsol": -1.82, "RPBE": -1.49}, "agreement": "The methods agree on the sign. In r²SCAN, PBEsol and RPBE the activation energy is lower along the boundary. They span 0.33 eV, or 18% of the largest.", "with_the_segregation_energy_counted": {"about": "That difference plus the segregation energy is the change in the activation energy of the flux of Ni, while it's dilute and in equilibrium with the perfect crystal. A strongly bound one soon fills its sites, and then gains less.", "easiest_direction_less_the_perfect_crystal_eV": {"r²SCAN": -1.73, "PBEsol": -1.82, "RPBE": -1.49}, "agreement": "The methods agree on the sign. In r²SCAN, PBEsol and RPBE that flux has a lower activation energy along the boundary. They span 0.33 eV, or 18% of the largest."}, "log10_rates": {"about": "The common logarithm of (kT/h) exp(−E/kT), per second, with that activation energy as E. The prefactor is assumed, and entropies and correlation are left out, so it may be off by a few powers of ten.", "at_100_C": {"easiest direction": {"r²SCAN": 5.5, "PBEsol": 5.3, "RPBE": 6.3, "spread": 1.0}, "perfect crystal": {"r²SCAN": -17.9, "PBEsol": -19.3, "RPBE": -13.9, "spread": 5.4}}, "at_400_C": {"easiest direction": {"r²SCAN": 9.0, "PBEsol": 9.0, "RPBE": 9.5, "spread": 0.5}, "perfect crystal": {"r²SCAN": -3.9, "PBEsol": -4.7, "RPBE": -1.7, "spread": 3.0}}}}, "structures": {"of": "Ni as an interstitial, or on a site beside an interstitial Cu atom, at the boundary, relaxed in r²SCAN", "cell_A": [[5.3635, -7.3714, 0.0], [5.3635, 7.3714, 0.0], [0.0, 0.0, 23.923]], "boundary_at_z_A": 11.96, "symbols": "Cu Cu Cu Cu Cu Cu Cu Cu Cu Cu Cu Cu Cu Cu Cu Cu Cu Cu Cu Cu Cu Cu Cu Cu Cu Cu Cu Cu Cu Cu Cu Cu Cu Cu Cu Cu Cu Cu Cu Cu Cu Cu Cu Cu Cu Cu Cu Cu Cu Cu Cu Cu Cu Cu Cu Cu Cu Cu Cu Cu Cu Cu Cu Cu Cu Cu Cu Cu Cu Cu Cu Cu Cu Cu Cu Cu Cu Cu Cu Cu Cu Cu Cu Cu Cu Cu Cu Cu Cu Cu Cu Cu Cu Cu Cu Cu Cu Cu Cu Cu Cu Cu Cu Cu Cu Cu Cu Cu Cu Cu Cu Cu Cu Cu Cu Cu Cu Cu Cu Cu Cu Cu Cu Cu Cu Cu Cu Cu Cu Cu Cu Cu Cu Cu Cu Cu Cu Cu Cu Cu Cu Cu Cu Cu Cu Cu Cu Cu Cu Cu Cu Cu Cu Cu Cu Cu Cu Cu Cu Cu Cu Cu Ni", "lowest_form_A": [[1.79, 3.15, 0.0], [0.0, 5.0, 0.0], [1.79, 6.81, 0.0], [0.0, 1.58, 1.15], [0.0, 7.17, 1.53], [1.79, 5.32, 1.85], [1.79, 5.32, 22.07], [0.0, 7.17, 22.39], [0.0, 1.58, 22.77], [5.36, 3.15, 0.0], [3.58, 5.0, 0.0], [5.36, 6.81, 0.0], [3.58, 1.58, 1.15], [3.58, 7.17, 1.53], [5.36, 5.32, 1.85], [5.36, 5.32, 22.07], [3.58, 7.17, 22.39], [3.58, 1.58, 22.77], [8.94, 3.15, 0.0], [7.15, 5.0, 0.0], [8.94, 6.81, 0.0], [7.15, 1.58, 1.15], [7.15, 7.17, 1.53], [8.94, 5.32, 1.85], [8.94, 5.32, 22.07], [7.15, 7.17, 22.39], [7.15, 1.58, 22.77], [0.0, 3.71, 2.19], [1.79, 2.0, 2.73], [0.0, 0.19, 3.2], [-0.0, 5.82, 3.61], [1.79, 4.12, 4.01], [-0.0, 2.4, 4.42], [1.79, 0.64, 4.89], [1.79, 6.27, 5.33], [-0.01, 4.54, 5.76], [1.79, 2.82, 6.14], [0.0, 1.09, 6.58], [0.01, 6.72, 7.03], [1.79, 4.94, 7.46], [0.0, 3.23, 7.91], [1.79, 1.55, 8.28], [1.79, 7.17, 8.72], [0.07, 5.35, 9.14], [1.79, 3.64, 9.76], [0.03, 1.99, 10.08], [1.8, -1.32, 11.99], [1.78, 5.81, 10.8], [0.12, 4.15, 11.94], [1.8, 2.29, 11.95], [0.06, 0.49, 11.96], [1.81, 5.8, 13.11], [1.79, 0.32, 13.65], [0.01, 2.03, 13.83], [1.8, 3.64, 14.15], [0.08, 5.36, 14.78], [1.8, 7.17, 15.2], [1.79, 1.58, 15.66], [-0.0, 3.24, 16.01], [1.79, 4.94, 16.47], [0.01, 6.72, 16.9], [-0.0, 1.09, 17.34], [1.79, 2.82, 17.78], [-0.02, 4.54, 18.16], [1.79, 6.27, 18.6], [1.79, 0.64, 19.03], [-0.0, 2.4, 19.5], [1.79, 4.12, 19.91], [-0.0, 5.82, 20.32], [0.0, 0.19, 20.72], [1.79, 2.0, 21.19], [0.0, 3.71, 21.73], [3.58, 3.71, 2.19], [5.36, 2.01, 2.72], [3.57, 0.19, 3.2], [3.58, 5.82, 3.6], [5.37, 4.12, 4.01], [3.58, 2.4, 4.42], [5.36, 0.65, 4.88], [5.37, 6.26, 5.35], [3.59, 4.54, 5.76], [5.37, 2.82, 6.17], [3.58, 1.09, 6.58], [3.58, 6.71, 7.03], [5.38, 4.96, 7.54], [3.58, 3.23, 7.91], [5.37, 1.54, 8.31], [5.35, 7.16, 8.73], [3.51, 5.35, 9.15], [5.34, 3.62, 9.75], [3.56, 2.0, 10.08], [5.38, 0.21, 10.4], [5.19, 5.76, 10.76], [3.48, 4.16, 11.88], [5.25, 2.28, 11.96], [3.53, 0.49, 11.96], [5.12, 5.73, 13.13], [5.39, 0.22, 13.51], [3.58, 2.02, 13.83], [5.35, 3.63, 14.17], [3.51, 5.36, 14.79], [5.34, 7.16, 15.18], [5.38, 1.54, 15.6], [3.59, 3.24, 16.01], [5.38, 4.96, 16.38], [3.58, 6.72, 16.9], [3.59, 1.09, 17.34], [5.38, 2.82, 17.75], [3.6, 4.54, 18.16], [5.38, 6.27, 18.57], [5.37, 0.65, 19.05], [3.58, 2.4, 19.5], [5.37, 4.12, 19.91], [3.58, 5.82, 20.32], [3.57, 0.19, 20.72], [5.36, 2.01, 21.2], [3.58, 3.71, 21.73], [7.15, 3.71, 2.18], [8.94, 2.01, 2.72], [7.15, 0.19, 3.19], [7.15, 5.82, 3.6], [8.93, 4.12, 4.01], [7.15, 2.4, 4.42], [8.94, 0.65, 4.88], [8.93, 6.26, 5.35], [7.15, 4.54, 5.77], [8.94, 2.82, 6.17], [7.16, 1.1, 6.58], [7.16, 6.7, 7.08], [8.93, 4.96, 7.53], [7.16, 3.26, 7.94], [8.94, 1.54, 8.32], [8.96, 7.16, 8.73], [7.16, 5.36, 9.32], [8.98, 3.62, 9.75], [7.16, 2.02, 10.07], [8.93, 0.21, 10.41], [9.14, 5.74, 10.76], [7.16, 3.75, 11.93], [9.06, 2.28, 11.95], [7.16, 0.59, 11.95], [9.19, 5.73, 13.13], [8.93, 0.23, 13.51], [7.16, 2.02, 13.84], [8.96, 3.63, 14.17], [7.16, 5.36, 14.57], [8.98, 7.16, 15.18], [8.94, 1.54, 15.6], [7.16, 3.26, 15.98], [8.93, 4.96, 16.38], [7.16, 6.7, 16.83], [7.16, 1.1, 17.34], [8.94, 2.82, 17.75], [7.16, 4.54, 18.15], [8.93, 6.27, 18.57], [8.94, 0.65, 19.05], [7.15, 2.4, 19.5], [8.93, 4.12, 19.91], [7.15, 5.82, 20.32], [7.15, 0.19, 20.73], [8.94, 2.01, 21.2], [7.15, 3.71, 21.74], [1.8, 0.27, 10.29]], "top_of_the_easiest_route_A": [[1.79, 3.15, 0.0], [0.0, 5.0, 0.0], [1.79, 6.81, 0.0], [0.0, 1.58, 1.15], [0.0, 7.17, 1.53], [1.79, 5.32, 1.85], [1.79, 5.32, 22.07], [0.0, 7.17, 22.39], [0.0, 1.58, 22.77], [5.36, 3.15, 0.0], [3.58, 5.0, 0.0], [5.36, 6.81, 0.0], [3.58, 1.58, 1.15], [3.58, 7.17, 1.53], [5.36, 5.32, 1.85], [5.36, 5.32, 22.07], [3.58, 7.17, 22.39], [3.58, 1.58, 22.77], [8.94, 3.15, 0.0], [7.15, 5.0, 0.0], [8.94, 6.81, 0.0], [7.15, 1.58, 1.15], [7.15, 7.17, 1.53], [8.94, 5.32, 1.85], [8.94, 5.32, 22.07], [7.15, 7.17, 22.39], [7.15, 1.58, 22.77], [0.0, 3.72, 2.18], [1.79, 2.03, 2.72], [0.0, 0.21, 3.19], [0.01, 5.84, 3.61], [1.79, 4.15, 4.01], [0.0, 2.44, 4.42], [1.8, 0.7, 4.87], [1.8, 6.32, 5.34], [0.02, 4.6, 5.78], [1.79, 2.88, 6.16], [0.0, 1.17, 6.58], [0.02, 6.8, 7.05], [1.82, 5.03, 7.51], [0.0, 3.34, 7.96], [1.78, 1.64, 8.3], [1.87, 7.28, 8.71], [0.06, 5.51, 9.16], [1.8, 3.7, 9.76], [-0.06, 2.18, 10.18], [1.71, 0.4, 10.34], [1.96, 5.84, 10.74], [0.03, 3.8, 12.45], [1.89, 2.31, 11.99], [0.03, 0.57, 11.99], [1.75, 5.67, 13.07], [1.83, 0.08, 13.48], [0.02, 1.86, 13.95], [1.83, 3.55, 14.23], [0.03, 5.25, 14.76], [1.78, 7.06, 15.18], [1.81, 1.43, 15.62], [0.01, 3.15, 16.05], [1.81, 4.88, 16.44], [0.0, 6.64, 16.89], [-0.0, 1.01, 17.34], [1.79, 2.75, 17.77], [0.0, 4.48, 18.17], [1.79, 6.22, 18.6], [1.78, 0.6, 19.05], [-0.01, 2.36, 19.5], [1.78, 4.08, 19.92], [-0.0, 5.79, 20.32], [-0.0, 0.17, 20.73], [1.78, 1.99, 21.2], [-0.0, 3.7, 21.74], [3.58, 3.72, 2.19], [5.37, 2.03, 2.72], [3.58, 0.21, 3.2], [3.58, 5.84, 3.6], [5.37, 4.15, 4.01], [3.58, 2.43, 4.42], [5.38, 0.69, 4.88], [5.37, 6.32, 5.32], [3.57, 4.59, 5.75], [5.38, 2.88, 6.14], [3.58, 1.15, 6.6], [3.6, 6.78, 7.03], [5.36, 5.0, 7.45], [3.59, 3.3, 7.91], [5.4, 1.66, 8.26], [5.35, 7.26, 8.7], [3.66, 5.41, 9.17], [5.41, 3.69, 9.76], [3.59, 2.11, 10.1], [5.46, 0.46, 10.27], [5.44, 5.84, 10.78], [3.61, 4.21, 11.95], [5.31, 2.31, 11.99], [3.6, 0.44, 11.85], [5.38, 5.72, 13.1], [5.32, 0.09, 13.52], [3.58, 1.9, 13.83], [5.31, 3.57, 14.22], [3.56, 5.28, 14.69], [5.36, 7.06, 15.19], [5.34, 1.44, 15.62], [3.57, 3.16, 16.02], [5.33, 4.88, 16.45], [3.57, 6.63, 16.89], [3.57, 1.02, 17.36], [5.35, 2.76, 17.77], [3.57, 4.48, 18.18], [5.35, 6.22, 18.6], [5.36, 0.6, 19.05], [3.57, 2.36, 19.51], [5.36, 4.08, 19.92], [3.57, 5.79, 20.33], [3.57, 0.16, 20.73], [5.36, 1.99, 21.2], [3.57, 3.7, 21.74], [7.15, 3.72, 2.18], [8.94, 2.03, 2.72], [7.15, 0.21, 3.2], [7.16, 5.84, 3.61], [8.95, 4.15, 4.02], [7.17, 2.44, 4.42], [8.95, 0.69, 4.86], [8.96, 6.32, 5.34], [7.18, 4.59, 5.77], [8.96, 2.88, 6.18], [7.19, 1.17, 6.58], [7.16, 6.81, 7.01], [8.97, 5.04, 7.51], [7.2, 3.32, 7.94], [8.97, 1.67, 8.37], [8.94, 7.21, 8.83], [7.11, 5.48, 9.05], [8.99, 3.96, 9.92], [7.27, 2.18, 10.17], [8.98, 0.26, 10.43], [10.39, 5.86, 11.47], [7.08, 3.95, 12.42], [8.9, 2.27, 12.05], [7.11, 0.52, 11.96], [8.91, 5.65, 13.27], [8.92, 0.09, 13.48], [7.1, 1.89, 13.9], [8.92, 3.51, 14.28], [7.1, 5.27, 14.78], [8.93, 7.08, 15.24], [8.92, 1.42, 15.62], [7.13, 3.15, 16.04], [8.93, 4.88, 16.44], [7.14, 6.64, 16.9], [7.14, 1.01, 17.34], [8.93, 2.76, 17.76], [7.14, 4.49, 18.17], [8.94, 6.22, 18.6], [8.94, 0.6, 19.04], [7.15, 2.36, 19.5], [8.94, 4.08, 19.91], [7.15, 5.79, 20.32], [7.15, 0.17, 20.73], [8.94, 1.99, 21.19], [7.15, 3.7, 21.74], [2.57, -1.62, 11.18]]}, "notes_on_the_results": {"doubts": ["For Ni as an interstitial, or on a site beside an interstitial Cu atom, at the boundary: its highest hop along [1-40] moves 4 atoms at once, by 8.0 Å in all, in a cell only 9.1 Å wide, so its barrier may depend on that width."]}, "run_times": ["search for forms and paths on the learned potential PET-MAD, 22 runs (107 to 163 atoms): 1 to 5,309 s each on 8 vCPUs (AMD EPYC, AMD EPYC 9755).", "search for forms and paths on the learned potential PET-MAD, 3 runs (161 to 163 atoms): 53 to 12,987 s each on 16 vCPUs (AMD EPYC 9755).", "force constants on the learned potential PET-MAD, from which DFT's optimiser starts, 41 runs (161 to 163 atoms): 60 to 288 s each on 8 vCPUs (AMD EPYC 9755).", "r²SCAN relaxations of forms, paths and saddles in the DFT code, 45 runs (161 to 163 atoms): 16 to 135 s each on one H100.", "r²SCAN single point, with a search for lower electronic states, in the DFT code, 28 runs (161 to 163 atoms): 45 to 96 s each on one H100.", "PBEsol stresses of the perfect crystal, for its lattice, in the DFT code (1 atoms): 4 s on 16 vCPUs (AMD EPYC).", "PBEsol single point, with a search for lower electronic states, in the DFT code, 12 runs (161 to 163 atoms): 30 to 34 s each on one H100.", "RPBE stresses of the perfect crystal, for its lattice, in the DFT code (1 atoms): 5 s on 16 vCPUs (AMD EPYC).", "RPBE single point, with a search for lower electronic states, in the DFT code, 12 runs (161 to 163 atoms): 34 to 39 s each on one H100.", "PBEsol single point, with a search for lower electronic states, in the DFT code, 5 runs (107 to 162 atoms): 20 to 27 s each on one H200.", "RPBE single point, with a search for lower electronic states, in the DFT code, 5 runs (107 to 162 atoms): 22 to 27 s each on one H200.", "r²SCAN relaxations of forms, paths and saddles in the DFT code, 8 runs (107 to 108 atoms): 525 to 1,811 s each on 8 vCPUs (AMD EPYC, Intel Xeon).", "r²SCAN single point, with a search for lower electronic states, in the DFT code, 5 runs (107 to 108 atoms): 26 to 34 s each on one H200.", "r²SCAN single point, with a search for lower electronic states, in the DFT code (108 atoms): 338 s on 16 vCPUs (AMD EPYC).", "PBEsol single point, with a search for lower electronic states, in the DFT code (108 atoms): 311 s on 8 vCPUs (AMD EPYC).", "RPBE single point, with a search for lower electronic states, in the DFT code (108 atoms): 339 s on 8 vCPUs (AMD EPYC)."]}